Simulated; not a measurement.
{"material": "amorphous Hf₀.₆Si₀.₄O₁.₂₂N₀.₅₂ on monolayer WSe₂", "family": "amorphous insulators on monolayer channels", "design": {"channel": "WSe2", "host": "Hf", "guest": "Si", "share": 0.4, "nitrogen": 0.3}, "what": "one periodic stack of amorphous Hf₀.₆Si₀.₄O₁.₂₂N₀.₅₂ and monolayer WSe₂, with two interfaces", "formula": "Hf29W12H8N26O61Se24Si19", "method": "A stack is periodic, with one perfect trigonal prismatic sheet of 12 formula units between the two faces of a film of the insulator. The film was melted and quenched alone by the learned potential PET-MAD, with every mass set to 25 u, and four hydrogens on each face, which extra anions balance (two H₂O in an oxide). Restraints kept it within 21 Å, the anions apart, and each hydrogen on an anion near its face. That potential, with D3's dispersion, laid the sheet on the film and set the stack's height. Then r²SCAN+rVV10 relaxed its atoms for up to about eight steps at Γ, and r²SCAN at one other k-point lined up the sheet and the film's middle by the potentials at their atoms. The insulator's edges are medians over 6 cells of the glass alone, which PET-MAD quenched and r²SCAN relaxed. They are from PBE0 with 1/ε∞ of exact exchange, in one snapshot of PET-MAD's zero-point and 300 K vibrations. The sheet is cut from the 2H crystal, as r²SCAN+rVV10 relaxes that. Its edges are the free sheet's in HSE06, each moved as spin–orbit coupling moves r²SCAN's. The code is our DFT code, but for the crystal, the spin–orbit shifts and the glass's ε∞, which are VASP's.", "check_against_measurements": {"summary": "This method failed its check, against 20 barriers for holes by photoemission on MoS₂ and WS₂ of one or more layers. A change of insulator was 1.31 eV off (root mean square), where 0.5 was allowed and predicting no change gives 1.28. The values were 1.0 eV off, and the worst, one each of TiO₂ and ZnO, 2.5 eV. Three changes of channel on silica were 0.95 eV off, against 0.57. Six conduction edges by internal photoemission were from 0.4 eV too low to 1.4 eV too high. These figures are from before hydrogen was tethered to the anions in the melt. The channel's gap, which the barrier for electrons subtracts, is unchecked, as are the density, the permittivity and the bonds.", "properties": {}}, "caveats": ["The barriers rest on the dipoles of the film's faces, which the potential and the assumed amount of hydrogen set, and the standard errors leave that out. The potential feels no long-range field, and nothing keeps a film unpolarised. So a stack's barriers are for the film's middle, between faces whose own can differ by 2 eV. An insulator that is grown on a sheet may meet it quite differently, and its screening of the sheet's gap isn't included.", "A stack has a gap if r²SCAN gives it over 0.3 eV at its one k-point. The others are averaged in, and the mean is unsound if they are the majority.", "By our own rule, a cell is partly crystallised if its cations' strongest Bragg peak is over half a perfect crystal's. Glassy ones have 0.15 to 0.4 of it, and some lie between.", "The hybrid's gaps of these glasses can miss those of real films by about 2 eV either way. Silica's is 9.9 eV against a measured 8.9 (Afanas'ev and Stesmans, 2000).", "The quick quench leaves defects in some films, such as molecules of water, or silicon with under four anions."], "this_stack": {"electron_barrier_ev": 1.401, "hole_barrier_ev": 1.994, "r2scan_gap_at_one_k_point_ev": 2.267}, "mean_of_all_stacks": {"electron_barrier_ev": 1.407, "hole_barrier_ev": 1.985, "percent_with_a_gap": 100.0}, "partly_crystallised": false, "strongest_bragg_peak_of_the_cations": 0.219, "closest_pair_across_without_hydrogen": {"atoms": "Se–O", "angstrom": 3.08}, "hydrogens_on_no_anion": 0, "quench_ps": 14.1, "structure_from_learned_potential": {"lattice_angstrom": [[11.424, 0.0, 0.0], [-5.712, 9.894, 0.0], [0.0, 0.0, 24.521]], "sites_fractional": [["W", 0.1447, 0.6637, 0.0754], ["Se", 0.8118, 0.3324, 0.0081], ["Se", 0.8116, 0.3304, 0.1432], ["W", 0.3104, 0.9976, 0.0748], ["Se", 0.9781, 0.6648, 0.0084], ["Se", 0.9797, 0.6639, 0.1442], ["W", 0.1453, 0.1643, 0.0753], ["Se", 0.8114, 0.83, 0.0092], ["Se", 0.8109, 0.8315, 0.1454], ["W", 0.3109, 0.4968, 0.0749], ["Se", 0.9779, 0.1637, 0.0085], ["Se", 0.979, 0.1663, 0.1427], ["W", 0.4798, 0.8318, 0.0752], ["Se", 0.1444, 0.497, 0.0074], ["Se", 0.1453, 0.4978, 0.1432], ["W", 0.478, 0.3317, 0.0754], ["Se", 0.1418, 0.9954, 0.0078], ["Se", 0.1462, 0.9987, 0.1436], ["W", 0.6448, 0.6641, 0.0767], ["Se", 0.3118, 0.3305, 0.0069], ["Se", 0.3114, 0.3312, 0.1431], ["W", 0.8115, 0.9976, 0.0763], ["Se", 0.4795, 0.6645, 0.0077], ["Se", 0.4757, 0.663, 0.1426], ["W", 0.6452, 0.1642, 0.0753], ["Se", 0.3123, 0.8312, 0.0077], ["Se", 0.3121, 0.8318, 0.142], ["W", 0.8121, 0.4985, 0.0763], ["Se", 0.4782, 0.1652, 0.0081], ["Se", 0.477, 0.1631, 0.1419], ["W", 0.978, 0.8305, 0.077], ["Se", 0.6464, 0.4991, 0.0083], ["Se", 0.6442, 0.4964, 0.1439], ["W", 0.9789, 0.3318, 0.0754], ["Se", 0.6468, 0.9981, 0.0074], ["Se", 0.6447, 0.9987, 0.1433], ["O", 0.6132, 0.5162, 0.7461], ["Hf", 0.9847, 0.1481, 0.3409], ["Si", 0.56, 0.0353, 0.6922], ["Si", 0.1423, 0.363, 0.4961], ["Hf", 0.9411, 0.3582, 0.6018], ["O", 0.531, 0.4219, 0.4401], ["Hf", 0.6741, 0.8109, 0.5106], ["O", 0.2238, 0.7783, 0.3777], ["O", 0.2425, 0.0972, 0.8765], ["O", 0.5613, 0.0374, 0.281], ["N", 0.1284, 0.4759, 0.6472], ["Si", 0.1943, 0.6025, 0.8381], ["O", 0.6746, 0.9961, 0.8379], ["O", 0.7189, 0.2652, 0.6216], ["N", 0.7533, 0.4772, 0.3556], ["O", 0.2415, 0.0724, 0.7176], ["O", 0.3963, 0.4662, 0.3685], ["O", 0.6904, 0.1669, 0.7255], ["O", 0.2509, 0.4855, 0.7339], ["O", 0.9061, 0.2224, 0.665], ["Si", 0.9255, 0.7526, 0.6498], ["Hf", 0.2322, 0.8912, 0.6594], ["Hf", 0.5872, 0.0896, 0.8062], ["Hf", 0.0898, 0.5933, 0.7129], ["O", 0.1323, 0.2456, 0.7116], ["Hf", 0.0595, 0.9623, 0.8561], ["Si", 0.858, 0.2541, 0.7215], ["O", 0.1056, 0.1787, 0.6013], ["N", 0.8171, 0.9529, 0.4602], ["O", 0.5991, 0.4047, 0.8612], ["Si", 0.2481, 0.4503, 0.3737], ["O", 0.8531, 0.62, 0.7924], ["Si", 0.5345, 0.0476, 0.4877], ["Hf", 0.7963, 0.8742, 0.2777], ["N", 0.9058, 0.5062, 0.8732], ["N", 0.5483, 0.9024, 0.4776], ["O", 0.7154, 0.6644, 0.5056], ["N", 0.0824, 0.4278, 0.8367], ["O", 0.2817, 0.6053, 0.3596], ["N", 0.7664, 0.6971, 0.673], ["N", 0.0367, 0.7191, 0.6808], ["Hf", 0.4098, 0.2519, 0.8459], ["N", 0.542, 0.1002, 0.5532], ["O", 0.6612, 0.6492, 0.383], ["Si", 0.2209, 0.6904, 0.3247], ["O", 0.9891, 0.668, 0.5006], ["O", 0.7874, 0.2572, 0.3032], ["N", 0.4856, 0.1005, 0.8772], ["N", 0.793, 0.9174, 0.5778], ["N", 0.2078, 0.8685, 0.5795], ["Hf", 0.7811, 0.7391, 0.7577], ["Si", 0.6784, 0.1192, 0.5898], ["O", 0.5505, 0.6838, 0.6048], ["O", 0.8156, 0.1843, 0.5514], ["O", 0.7885, 0.9713, 0.3426], ["Hf", 0.9899, 0.9795, 0.5769], ["O", 0.4945, 0.9489, 0.7478], ["Hf", 0.6918, 0.4195, 0.7956], ["Si", 0.9156, 0.3661, 0.8562], ["Hf", 0.8662, 0.0883, 0.8466], ["N", 0.34, 0.7842, 0.2788], ["Hf", 0.3556, 0.6352, 0.635], ["O", 0.5505, 0.2064, 0.3523], ["O", 0.3465, 0.6446, 0.8201], ["O", 0.7637, 0.2883, 0.8194], ["O", 0.0711, 0.5944, 0.3013], ["N", 0.4941, 0.22, 0.776], ["Hf", 0.9036, 0.4406, 0.3345], ["N", 0.1121, 0.6583, 0.7958], ["N", 0.9676, 0.4652, 0.4115], ["O", 0.4736, 0.3126, 0.6773], ["O", 0.3132, 0.6778, 0.5666], ["O", 0.9301, 0.7252, 0.3911], ["Si", 0.4083, 0.1735, 0.7152], ["O", 0.9075, 0.4159, 0.7251], ["O", 0.2843, 0.7482, 0.6777], ["O", 0.486, 0.6497, 0.4484], ["O", 0.9354, 0.5287, 0.5902], ["N", 0.9733, 0.0531, 0.2674], ["O", 0.6339, 0.4582, 0.5959], ["O", 0.2199, 0.702, 0.4742], ["N", 0.3313, 0.4198, 0.6359], ["O", 0.3841, 0.0143, 0.4662], ["O", 0.5078, 0.659, 0.7033], ["Hf", 0.13, 0.6529, 0.5501], ["N", 0.6267, 0.9905, 0.6397], ["O", 0.813, 0.7175, 0.2982], ["O", 0.7632, 0.4098, 0.4868], ["O", 0.0216, 0.7777, 0.873], ["O", 0.6052, 0.2798, 0.2482], ["N", 0.4451, 0.0791, 0.6692], ["N", 0.3435, 0.1982, 0.5708], ["O", 0.5169, 0.8747, 0.3651], ["Si", 0.79, 0.6421, 0.3571], ["O", 0.9828, 0.8842, 0.7782], ["N", 0.3491, 0.3831, 0.8161], ["Si", 0.9923, 0.0518, 0.4592], ["O", 0.0221, 0.2058, 0.4823], ["O", 0.8857, 0.2365, 0.8938], ["Hf", 0.8005, 0.5693, 0.5387], ["Hf", 0.7041, 0.0092, 0.4111], ["Si", 0.2642, 0.2879, 0.5851], ["N", 0.6634, 0.1623, 0.4462], ["Hf", 0.5635, 0.525, 0.6615], ["Hf", 0.032, 0.04, 0.7252], ["O", 0.8249, 0.9313, 0.718], ["Si", 0.5074, 0.8811, 0.2966], ["N", 0.0493, 0.4247, 0.5257], ["O", 0.9142, 0.9756, 0.8911], ["Hf", 0.8738, 0.3039, 0.4679], ["O", 0.1328, 0.3442, 0.334], ["Hf", 0.4588, 0.5834, 0.783], ["O", 0.9141, 0.2031, 0.7725], ["Si", 0.9839, 0.6522, 0.8336], ["O", 0.9169, 0.756, 0.584], ["O", 0.2094, 0.6684, 0.8991], ["N", 0.5984, 0.8242, 0.2621], ["Si", 0.5199, 0.5456, 0.4128], ["Si", 0.6234, 0.1947, 0.2979], ["Hf", 0.3894, 0.7588, 0.4315], ["Hf", 0.2654, 0.0225, 0.5249], ["O", 0.0537, 0.0797, 0.3973], ["Hf", 0.5279, 0.2465, 0.6046], ["Hf", 0.0498, 0.6676, 0.4256], ["Hf", 0.6945, 0.8497, 0.6476], ["Hf", 0.1608, 0.3286, 0.7929], ["O", 0.2647, 0.3685, 0.5301], ["Hf", 0.6341, 0.3358, 0.4148], ["O", 0.0239, 0.9286, 0.6561], ["O", 0.6417, 0.7217, 0.8074], ["Si", 0.1966, 0.3875, 0.6772], ["O", 0.0621, 0.122, 0.8074], ["O", 0.8771, 0.1935, 0.3983], ["N", 0.0806, 0.0049, 0.5023], ["O", 0.2065, 0.4308, 0.4374], ["H", 0.3138, 0.798, 0.2409], ["H", 0.0481, 0.0838, 0.2394], ["H", 0.5373, 0.7372, 0.2418], ["H", 0.5278, 0.2913, 0.2512], ["H", 0.3971, 0.0199, 0.89], ["H", 0.8466, 0.5047, 0.9042], ["H", 0.2976, 0.7012, 0.9147], ["H", 0.5483, 0.127, 0.9101]]}, "structure_after_r2scan": {"lattice_angstrom": [[11.424, 0.0, 0.0], [-5.712, 9.894, 0.0], [0.0, 0.0, 24.521]], "sites_fractional": [["W", 0.0937, 0.6515, 0.0761], ["Se", 0.7607, 0.3196, 0.0082], ["Se", 0.7618, 0.3191, 0.1444], ["W", 0.2611, 0.9868, 0.0763], ["Se", 0.927, 0.6525, 0.0084], ["Se", 0.9282, 0.6516, 0.1449], ["W", 0.0938, 0.1521, 0.0769], ["Se", 0.7605, 0.819, 0.0096], ["Se", 0.7638, 0.8206, 0.1461], ["W", 0.2597, 0.4853, 0.0765], ["Se", 0.9271, 0.1509, 0.0091], ["Se", 0.928, 0.1546, 0.145], ["W", 0.4283, 0.82, 0.0767], ["Se", 0.0937, 0.4849, 0.0078], ["Se", 0.0934, 0.4855, 0.1447], ["W", 0.4274, 0.3198, 0.0772], ["Se", 0.0936, 0.9853, 0.0084], ["Se", 0.0956, 0.9859, 0.1446], ["W", 0.5946, 0.6526, 0.0779], ["Se", 0.2605, 0.3189, 0.0085], ["Se", 0.2601, 0.3192, 0.1451], ["W", 0.761, 0.9864, 0.0776], ["Se", 0.4287, 0.6526, 0.0091], ["Se", 0.4255, 0.6519, 0.1448], ["W", 0.594, 0.1529, 0.0765], ["Se", 0.2613, 0.8204, 0.0086], ["Se", 0.2601, 0.8193, 0.1439], ["W", 0.7606, 0.486, 0.0769], ["Se", 0.4274, 0.1544, 0.0088], ["Se", 0.4269, 0.1519, 0.1447], ["W", 0.9282, 0.8188, 0.077], ["Se", 0.594, 0.487, 0.0091], ["Se", 0.5944, 0.4852, 0.1457], ["W", 0.9278, 0.3193, 0.0761], ["Se", 0.5954, 0.9861, 0.0086], ["Se", 0.5937, 0.9872, 0.145], ["O", 0.6289, 0.5197, 0.7448], ["Hf", 0.9971, 0.1527, 0.3404], ["Si", 0.5736, 0.038, 0.6923], ["Si", 0.1524, 0.3613, 0.4954], ["Hf", 0.9513, 0.3571, 0.6013], ["O", 0.5423, 0.4274, 0.4378], ["Hf", 0.6911, 0.8153, 0.5114], ["O", 0.2322, 0.784, 0.3785], ["O", 0.2604, 0.1003, 0.8747], ["O", 0.5645, 0.0405, 0.2803], ["N", 0.1421, 0.4775, 0.6464], ["Si", 0.209, 0.6035, 0.8387], ["O", 0.6897, 0.0003, 0.8377], ["O", 0.7299, 0.266, 0.6206], ["N", 0.7549, 0.4781, 0.3508], ["O", 0.2556, 0.0754, 0.7175], ["O", 0.4018, 0.4669, 0.3663], ["O", 0.704, 0.1704, 0.7257], ["O", 0.2653, 0.4885, 0.7333], ["O", 0.9182, 0.2234, 0.6645], ["Si", 0.939, 0.7516, 0.65], ["Hf", 0.242, 0.8947, 0.6591], ["Hf", 0.6019, 0.093, 0.8071], ["Hf", 0.1072, 0.5954, 0.713], ["O", 0.1468, 0.249, 0.7106], ["Hf", 0.0755, 0.9666, 0.8562], ["Si", 0.872, 0.2564, 0.7213], ["O", 0.1243, 0.1747, 0.6012], ["N", 0.8336, 0.9529, 0.4596], ["O", 0.6187, 0.4111, 0.8591], ["Si", 0.2548, 0.4538, 0.3725], ["O", 0.8684, 0.6233, 0.7934], ["Si", 0.5499, 0.0457, 0.4876], ["Hf", 0.8043, 0.8781, 0.2769], ["N", 0.9253, 0.5101, 0.8745], ["N", 0.5675, 0.9028, 0.4786], ["O", 0.726, 0.6641, 0.5053], ["N", 0.0971, 0.4295, 0.8358], ["O", 0.2885, 0.6099, 0.3607], ["N", 0.7808, 0.7012, 0.6729], ["N", 0.0494, 0.7176, 0.6812], ["Hf", 0.4274, 0.2585, 0.8463], ["N", 0.5504, 0.0994, 0.5526], ["O", 0.6666, 0.6527, 0.3799], ["Si", 0.2292, 0.696, 0.3255], ["O", 0.9984, 0.6683, 0.4999], ["O", 0.7881, 0.2586, 0.3043], ["N", 0.5099, 0.1153, 0.8798], ["N", 0.8141, 0.9218, 0.5781], ["N", 0.217, 0.8733, 0.5791], ["Hf", 0.7991, 0.7435, 0.7578], ["Si", 0.6879, 0.1187, 0.5891], ["O", 0.5667, 0.6937, 0.603], ["O", 0.8248, 0.183, 0.5507], ["O", 0.7997, 0.9754, 0.3419], ["Hf", 0.0094, 0.9758, 0.5757], ["O", 0.5096, 0.9531, 0.7483], ["Hf", 0.7073, 0.4227, 0.7931], ["Si", 0.9303, 0.3687, 0.8557], ["Hf", 0.881, 0.0916, 0.8462], ["N", 0.3476, 0.7877, 0.2793], ["Hf", 0.371, 0.6408, 0.6329], ["O", 0.5569, 0.2049, 0.3564], ["O", 0.3612, 0.6473, 0.8195], ["O", 0.7779, 0.2917, 0.8194], ["O", 0.0785, 0.6013, 0.3024], ["N", 0.5079, 0.2228, 0.7761], ["Hf", 0.909, 0.4436, 0.3319], ["N", 0.1277, 0.6611, 0.7965], ["N", 0.9628, 0.4635, 0.4098], ["O", 0.4867, 0.3148, 0.6771], ["O", 0.3251, 0.6846, 0.5657], ["O", 0.9324, 0.7215, 0.3906], ["Si", 0.4223, 0.1759, 0.7153], ["O", 0.9229, 0.4188, 0.7249], ["O", 0.297, 0.7515, 0.6761], ["O", 0.4882, 0.6491, 0.4457], ["O", 0.9466, 0.5275, 0.5895], ["N", 0.9793, 0.0574, 0.2658], ["O", 0.6477, 0.4616, 0.5968], ["O", 0.223, 0.6913, 0.4726], ["N", 0.3466, 0.4226, 0.6344], ["O", 0.3939, 0.9922, 0.4652], ["O", 0.5194, 0.6591, 0.7016], ["Hf", 0.1384, 0.6493, 0.5484], ["N", 0.6395, 0.9929, 0.6396], ["O", 0.8224, 0.7216, 0.2958], ["O", 0.7693, 0.409, 0.4881], ["O", 0.037, 0.7822, 0.8729], ["O", 0.5889, 0.2727, 0.2514], ["N", 0.459, 0.0821, 0.6692], ["N", 0.3623, 0.2032, 0.5675], ["O", 0.527, 0.8802, 0.3653], ["Si", 0.795, 0.6438, 0.3544], ["O", 0.9999, 0.8886, 0.7781], ["N", 0.3666, 0.3882, 0.8146], ["Si", 0.009, 0.0527, 0.4582], ["O", 0.0349, 0.2028, 0.4838], ["O", 0.9006, 0.2397, 0.8935], ["Hf", 0.8101, 0.5692, 0.5387], ["Hf", 0.7191, 0.0099, 0.4108], ["Si", 0.28, 0.2898, 0.5837], ["N", 0.6758, 0.1624, 0.4465], ["Hf", 0.5775, 0.5273, 0.6617], ["Hf", 0.0479, 0.0435, 0.7246], ["O", 0.8423, 0.9357, 0.7174], ["Si", 0.5151, 0.8857, 0.2968], ["N", 0.0592, 0.4237, 0.525], ["O", 0.93, 0.9804, 0.8908], ["Hf", 0.8822, 0.3031, 0.467], ["O", 0.1389, 0.3499, 0.3321], ["Hf", 0.4742, 0.5887, 0.7819], ["O", 0.9282, 0.2058, 0.7723], ["Si", 0.9998, 0.6553, 0.8343], ["O", 0.9297, 0.7545, 0.5841], ["O", 0.2264, 0.663, 0.901], ["N", 0.6064, 0.8294, 0.2624], ["Si", 0.5256, 0.5485, 0.4104], ["Si", 0.6228, 0.1948, 0.2997], ["Hf", 0.3991, 0.768, 0.4321], ["Hf", 0.2853, 0.0239, 0.5232], ["O", 0.0694, 0.0855, 0.396], ["Hf", 0.5415, 0.2509, 0.6045], ["Hf", 0.0557, 0.6683, 0.4247], ["Hf", 0.712, 0.8551, 0.6469], ["Hf", 0.1772, 0.3319, 0.7923], ["O", 0.277, 0.3706, 0.5292], ["Hf", 0.6484, 0.3437, 0.4143], ["O", 0.0423, 0.9275, 0.6565], ["O", 0.6579, 0.7259, 0.806], ["Si", 0.2125, 0.3913, 0.6762], ["O", 0.0784, 0.1262, 0.8067], ["O", 0.8908, 0.1939, 0.3988], ["N", 0.1001, 0.0056, 0.5004], ["O", 0.2094, 0.4257, 0.4356], ["H", 0.319, 0.81, 0.2435], ["H", 0.0609, 0.0866, 0.2413], ["H", 0.5441, 0.7416, 0.2427], ["H", 0.5885, 0.3519, 0.2647], ["H", 0.4256, 0.0375, 0.8968], ["H", 0.8569, 0.504, 0.9024], ["H", 0.3199, 0.7161, 0.9114], ["H", 0.5814, 0.1509, 0.9098]]}, "definitions": "The barrier for holes is the channel's valence edge less the insulator's, and that for electrons is the insulator's conduction edge less the channel's. By our own rule, the glass's valence edge passes over one filled level for every 20 anions, which in oxides usually puts it 0.2 to 0.7 eV under the highest, and with nitrogen can put it further. Its conduction edge passes over up to as many empty levels that are spread over fewer than ten atoms.", "run_times": ["r²SCAN and HSE06 on the channel in our DFT code, 2 runs (3 to 12 atoms): 24 to 45 s each on 16 vCPUs (AMD EPYC, Intel Xeon).", "melt, quench and vibrations of the glass with PET-MAD, 6 runs (110 atoms): 1,594 to 2,235 s each on 4 vCPUs (AMD EPYC).", "r²SCAN relaxation of the glass in our DFT code, 6 runs (110 atoms): 132 to 493 s each on 16 vCPUs (AMD EPYC, Intel Xeon).", "levels of the glass in our DFT code, once with HSE06 and twice with dielectric-dependent PBE0, 6 runs (110 atoms): 408 to 631 s each on 16 vCPUs (AMD EPYC, Intel Xeon).", "melt and quench of the film with PET-MAD, 16 runs (143 atoms): 850 to 3,036 s each on 4 vCPUs (AMD EPYC, Intel Xeon).", "relaxation of the sheet on the film with PET-MAD and D3, 16 runs (179 atoms): 401 to 699 s each on 4 vCPUs (AMD EPYC).", "r²SCAN+rVV10 relaxation of the stack in our DFT code, 16 runs (179 atoms): 106 to 358 s each on 16 vCPUs (AMD EPYC, Intel Xeon)."]}